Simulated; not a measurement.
{"film": "amorphous In–Ga–Zn oxide (In:Ga:Zn = 2:1:2)", "defect": "one added H", "method": "Plane-wave PAW DFT in VASP 6.6.1, with the potentials In_d, Ga_d_GW, Zn, O and H, at 450 eV, in a periodic amorphous cell of about 72 metal atoms, made self-consistent at the one k-point (¼, ¼, ¼). Each run begins with a rough one in PBEsol, which in a charged cell gives a BRMIX warning, as it starts from neutral atoms. Every run is a single point at a structure that r²SCAN relaxed in our DFT code, in a cell that a learned potential had quenched. A defect's structure is a minimum from a search about one site. It needn't be the lowest there, nor its charge the stable one. The cell has one defect for about 100 O, and a uniform background cancels any charge. Its O are matched to the perfect film's by the least movement, which also names any vacant site, and a distance from the defect is from the nearest of that site and its H. r²SCAN and LAK are meta-GGAs, and HSE06 is a screened hybrid. A shift is a core electron's binding energy, as XPS sees it, less its element's mean in the perfect cell. An initial-state shift has no hole, and is that of the depth of r²SCAN's 1s level, for the metals too. A shift with the hole comes from the cost in total energy of taking an electron from one atom's O 1s, In 3d, Ga 2p or Zn 2p shell and out of the cell, while the valence electrons relax, without spin, and the atoms and the other core electrons are held. That cost less the 1s level's depth is set against its mean over eight O, or two atoms of that metal, drawn at random from the perfect cell, and the difference is added to the initial-state shift. A defect's cell is aligned with the perfect one on the levels of the half of the atoms that lie furthest from the defect. The atoms described are any hydroxyl's O, the nearest metal to any H on metal and, where electrons are trapped, the nearby metal or pair of metals whose spheres gain most s electrons in r²SCAN. Beside an H, those must also match the metals that hold the electrons in our DFT code. If that leaves no O or no metal, the most changed one is added, which is that within 4 Å whose 1s level the defect moves most, up or down. In, Ga and Zn count as bonded to O within 2.65, 2.35 and 2.5 Å, and to H within 2.45, 2.2 and 2.25, and H to O within 1.3.", "film's_making": "The film is modelled by 7 cubic, periodic and stoichiometric cells of 161 atoms, with no surface and no hydrogen of their own. A learned potential cooled each from a melt, at 10 K/ps from 1,900 to 700 K, at no pressure. 1 more of this film's cells was dropped for beginning to crystallise. r²SCAN relaxed the cells to zero pressure, though a cube keeps a shear stress of about 1 GPa, and aged them: it put a vacancy (neutral, and +2) or a proton at each O, or a hydride beside each metal atom, relaxed, undid that and relaxed again, and kept any form that was over 0.04 eV lower with no O–O or metal–metal bond. A wider search can still find lower ones. A sputtered or ALD film isn't made so, and its structure may differ.", "known_errors": "An initial-state shift can have the wrong sign beside a defect: in our first 450 or so defects, r²SCAN's hole added 0.4 to 1.0 eV at a hydroxyl, and took 0.3 to 1.0 eV from a metal with trapped electrons, 0.2 ± 0.1 from a hydride's metal and 0.1 ± 0.2 from an O beside a vacancy. Beside a charged defect that was alone, with no free carriers, the shifts would be roughly 0.2 eV higher for each positive charge and lower for each negative one, which can be 100% of them, and that isn't added. The few drawn atoms leave the zero of the shifts with a hole unsure by about 0.04 eV, or 8% of a shift of 0.5 eV. In five defects' cells, a cutoff of 600 eV or four k-points moved r²SCAN's shifts by at most 0.01 eV, or 2% of their mean size. Between gases, such shifts were within about 5% of those of PySCF with all electrons, though each metal had only two or three gases. No larger cell was tried, and no second code has repeated a film.", "lab_check": "Against hydroxyls' measured O 1s shifts in eight crystalline hydroxides and oxyhydroxides, r²SCAN's were 14% (0.16 eV) off on average, mostly too small, which passes our bar of 25%. LAK's and HSE06's were 12% off. In amorphous InGaZnO₄, ZnGa₂O₄ and ZnAl₂O₄, seven separations of O 1s from a metal's line, less the same in that metal's own oxide, were 92% (0.23 eV) off in r²SCAN, which misses that bar, though the sources themselves scatter by 0.1 to 0.3 eV. The shifts of metal–metal bonds in GaSe and InSe had the right sign and were 33% too small, but are too few for a test. No shift at a vacancy or a hydride was checked.", "series": "XPS shifts: added H atoms in amorphous In–Ga–Zn oxide (In:Ga:Zn = 2:1:2)", "cell": {"name": "cell 2, site 106", "atoms_with_no_defect": "In28 Ga14 Zn28 O91", "side_Å": 12.71, "film's_density_g/cm³": 6.03}, "charge": "−1", "hydrogen_is": "H on metal", "atoms_within_4_Å_of_the_defect_or_described_below,_by_their_numbers_in_this_cell,_xyz_in_Å": "H 161: 0.00 0.00 0.00; Zn 57: -1.41 0.13 0.82; In 1: 1.27 -0.26 1.58; O 135: 1.99 -1.53 0.03; O 96: -0.58 0.39 2.59; Zn 47: 1.80 -1.07 -1.91; O 101: 1.97 1.96 -1.00; O 134: 1.67 1.77 1.78; O 141: -2.82 -1.06 0.24; O 118: -1.71 -0.56 -2.47; O 121: -2.59 1.60 0.32; Zn 56: 1.37 3.16 0.40; Zn 50: -1.68 3.11 -0.47; Zn 66: -0.09 2.25 2.85; O 91: 1.06 -0.08 -3.51; O 112: -0.81 2.75 -2.29; O 139: -0.83 -3.59 -0.39; In 27: -2.61 -2.20 -1.54; In 10: 1.22 2.03 -2.94; In 17: 1.33 -3.64 0.01; O 117: 1.02 -2.82 -2.48; Ga 38: 3.65 1.20 -0.70; O 80: 1.64 -1.20 3.35; In 26: -2.29 1.42 -2.94", "about_this_form": ["This form came from a search for H on metal, which usually isn't the lowest at this charge: in r²SCAN a hydroxyl beside a metal–metal bond is often lower."], "atoms": [{"line": "O 1s of atom 96", "is": "the most changed O within 4 Å", "neighbours_(and_how_many_O_each_metal_has)": "Zn at 1.95 Å (4 O), Zn at 1.97 Å (5 O), Zn at 1.98 Å (3 O), In at 2.21 Å (4 O)", "from_the_defect_Å": 2.68, "in_the_perfect_film": "Zn at 1.87 Å (4 O), Zn at 2.00 Å (4 O), Zn at 2.03 Å (5 O), In at 2.17 Å (4 O)", "moved_from_there_Å": 0.19, "initial-state_shift_in_r²SCAN_eV": -0.7, "of_which_the_change_from_the_perfect_film_eV": -0.62, "shift_with_the_hole_eV": {"r²SCAN": -0.72, "LAK": -0.77, "HSE06": -0.78}}, {"line": "Zn 2p of atom 57", "is": "the nearest metal to an H on metal", "neighbours": "O at 1.93, 1.95 and 1.98 Å; H at 1.64 Å; nearest metal In at 2.82 Å", "from_the_defect_Å": 1.64, "in_the_perfect_film": "O at 1.87, 1.94, 2.01 and 2.13 Å; nearest metal Zn at 2.76 Å", "moved_from_there_Å": 1.02, "initial-state_shift_in_r²SCAN_eV": 0.05, "of_which_the_change_from_the_perfect_film_eV": 0.04, "shift_with_the_hole_eV": {"r²SCAN": -0.33, "LAK": -0.44, "HSE06": -0.36}}], "other_atoms_within_4_Å": {"columns": "the atom (and its neighbours), its distance from the defect in Å, its initial-state shift in r²SCAN, and the change in that from the perfect film, in eV", "rows": ["In 1 (4 O and 1 H, was 4 O) 2.05 -0.33 -0.27", "O 135 (In2Zn2) 2.51 0.12 -0.22", "Zn 47 (4 O) 2.83 0.35 0.01", "O 101 (InGaZn) 2.95 -0.13 -0.09", "O 134 (In2Zn2) 3.01 -0.42 -0.15", "O 141 (InZn3) 3.02 -0.20 0.09", "O 118 (In3) 3.05 -0.49 -0.02", "O 121 (Zn4) 3.07 -0.20 -0.04", "Zn 56 (4 O) 3.46 -0.21 -0.06", "Zn 50 (4 O) 3.57 -0.13 -0.04", "Zn 66 (4 O) 3.64 -0.03 -0.14", "O 91 (In2Zn2) 3.67 0.12 0.04", "O 112 (In2Zn2) 3.67 0.40 0.00", "O 139 (In4) 3.70 -0.03 -0.05", "In 27 (6 O) 3.75 -0.57 0.03", "In 10 (6 O) 3.78 0.10 0.03", "In 17 (6 O) 3.87 -0.18 -0.06", "O 117 (In4Zn) 3.89 -0.14 0.01", "Ga 38 (4 O) 3.91 -0.09 -0.04", "O 80 (In2Zn) 3.92 -1.09 -0.19", "In 26 (4 O) 3.99 0.12 0.01"]}, "initial-state_shifts_in_r²SCAN_of_the_cell's_91_O": {"mean_change_from_the_perfect_film_of_the_12_within_4_Å_eV": -0.1, "greatest_eV": {"here": 0.92, "at_the_same_sites_in_the_perfect_film": 0.9}, "number_over_+0.8_eV": {"here": 1, "at_the_same_sites_in_the_perfect_film": 1}}, "rough_addition_to_the_shifts_beside_the_defect_if_it_were_alone,_with_no_background_or_free_carriers,_as_a_point_charge_in_the_film's_calculated_static_permittivity_eV": -0.2, "mean_seconds_for_one_hole_on_16_vCPUs,_with_the_last_two_starting_from_r²SCAN's_orbitals": {"the start in PBEsol": 244, "r²SCAN": 472, "LAK": 674, "HSE06": 2692}, "run_times": ["r²SCAN ground state, with core levels and field gradients, in VASP, 2 runs (161 to 162 atoms): 613 to 639 s each on 16 vCPUs (AMD EPYC).", "single points with a core hole in r²SCAN, then LAK, then HSE06, in VASP, 2 runs (162 atoms): 3,788 to 4,377 s each on 16 vCPUs (AMD EPYC, Intel Xeon).", "LAK ground state, with core levels and field gradients, in VASP (162 atoms): 810 s on 16 vCPUs (Intel Xeon).", "HSE06 ground state, with core levels and field gradients, in VASP (162 atoms): 3,976 s on 16 vCPUs (AMD EPYC)."]}